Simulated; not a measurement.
{"material": "PdSn on Ge(001)", "family": "metallic compounds on silicon and germanium", "design": {"semiconductor": "Ge", "face": "(001)", "contact": "PdSn"}, "name": "PdSn on Ge(001)", "semiconductor": "Ge", "semiconductor_face": "(001)", "contact": "PdSn", "contact_structure": "relaxed from COD 9008938", "contact_space_group": "Pnma", "spin": "none, so any magnetic order is left out", "terminating_element": null, "segregated_element": null, "method": "Periodic cells of alternating semiconductor and contact, each with two interfaces and its own orientation of the contact, which takes the strain. The learned potential PET-MAD chose each cell's endings and arrangement. Our DFT code then relaxed all but the semiconductor's middle in r²SCAN (PAW, 480 eV). A barrier joins r²SCAN's Fermi level to the bulk's HSE06 band edges through the electrostatic potential in that middle, with spin–orbit coupling in the valence edge. It and the interface energy are means of the cell's two interfaces. The interface energy is against the bulk semiconductor and the strained contact, whose strain energy is the learned potential's, at the chemical potentials given, which are in the middle of any range that is left free, and against the pure element for any added atoms. That with no reservoir has each cell at the potentials that favour it least, of those that the two crystals allow. A relaxation has settled once its forces are under 0.12 eV/Å and the next step promises under 0.03 eV, or once they are under 0.35 eV/Å and two steps have gained under 0.03 eV.", "check_against_measurements": {"summary": "This method failed its comparison with measurements on such contacts. Against published barriers of 12 compound contacts on Si and Ge, half of them sputtered nitrides and most with one reading, it was 0.30 eV off (root mean square). The difference between two contacts was 0.36 eV off, which is worse than the 0.26 eV of predicting none, and had the right sign in only 7 of 18 pairs that differ by 0.2 eV or more. Three of the nitrides, including the worst miss, had an amorphous layer at the interface, which the calculation lacks, but it fails without them too. SiGe and interface energies are unchecked. So these values are this method's, and aren't known to be a real contact's.", "properties": {}}, "known_limit": "In the comparison with measurements, six of the seven contacts on Ge whose electron barriers were calculated under 0.35 eV measure 0.49 to 0.60 eV. So a low calculated electron barrier on Ge, or a high one for holes, is probably not a real contact's.", "notes": ["every interface is clean and at 0 K; the search lets the outer 3 to 4 Å of each crystal mix, which for a reactive metal can take up most or all of the contact, as that may be only 11 Å thick", "the search is short and can miss the lowest arrangement, and the barriers have no image lowering or band bending", "the k-mesh is shifted to leave out the zone's centre, so states at a band's very edge aren't sampled; a negative barrier means that the Fermi level lies in the band, and its size is rough", "VASP supplied the band edges' small steps from the k-mesh to the true extrema, and the spin–orbit shift"], "caution": "Some of these results are doubtful; see the notes after them.", "electron_barrier_eV": 0.6, "hole_barrier_eV": 0.05, "hse06_band_gap_eV": 0.65, "interface_energy_J_per_m2": 0.76, "interface_energy_with_no_reservoir_J_per_m2": 0.94, "values_are": "means over the cells", "cells_without_a_result": 0, "barrier_standard_error_eV": 0.07, "barrier_standard_error_is": "from the 0.14 eV by which such a contact's cells usually scatter", "chemical_potentials_against_the_elements_eV": {"Ge": 0.0, "Pd": -0.57, "Sn": -0.57}, "cells": [{"contact_face": "(001)", "contact_strains_percent": [2.2, -1.8], "area_angstrom2": 96.6, "formula": "Ge96Pd32Sn30", "electron_barrier_eV": 0.57, "hole_barrier_eV": 0.08, "interface_energy_J_per_m2": 0.76, "k_mesh": [4, 2, 1], "largest_force_eV_per_angstrom": 0.052, "relaxation_settled": true, "thickest_mixed_layer_angstrom": 0.0, "contact_atoms": 62, "contact_atoms_over_3.6_angstrom_from_the_semiconductors": 40, "structure_from_the_learned_potential": {"lattice_angstrom": [[8.027, 0.0, 0.0], [0.0, 12.04, 0.0], [-2.032, -4.402, 35.54]], "species": ["Sn", "Sn", "Sn", "Sn", "Sn", "Sn", "Sn", "Sn", "Pd", "Pd", "Pd", "Pd", "Pd", "Pd", "Pd", "Pd", "Sn", "Sn", "Ge", "Ge", "Ge", "Ge", "Ge", "Ge", "Ge", "Ge", "Ge", "Ge", "Ge", "Ge", "Ge", "Ge", "Ge", "Ge", "Ge", "Ge", "Ge", "Ge", "Ge", "Ge", "Ge", "Ge", "Ge", "Ge", "Ge", "Ge", "Ge", "Ge", "Ge", "Ge", "Ge", "Ge", "Ge", "Ge", "Ge", "Ge", "Ge", "Ge", "Ge", "Ge", "Ge", "Ge", "Ge", "Ge", "Ge", "Ge", "Ge", "Ge", "Ge", "Ge", "Ge", "Ge", "Ge", "Ge", "Ge", "Ge", "Ge", "Ge", "Ge", "Ge", "Ge", "Ge", "Ge", "Ge", "Ge", "Ge", "Ge", "Ge", "Ge", "Ge", "Ge", "Ge", "Ge", "Ge", "Ge", "Ge", "Ge", "Ge", "Ge", "Ge", "Ge", "Ge", "Ge", "Ge", "Ge", "Ge", "Ge", "Ge", "Ge", "Ge", "Ge", "Ge", "Ge", "Ge", "Sn", "Sn", "Sn", "Sn", "Pd", "Pd", "Pd", "Pd", "Pd", "Pd", "Pd", "Pd", "Sn", "Sn", "Sn", "Sn", "Sn", "Sn", "Sn", "Sn", "Pd", "Pd", "Pd", "Pd", "Pd", "Pd", "Pd", "Pd", "Sn", "Sn", "Sn", "Sn", "Sn", "Sn", "Sn", "Sn", "Pd", "Pd", "Pd", "Pd", "Pd", "Pd", "Pd", "Pd"], "cartesian_positions_angstrom": [[8.034, 3.854, -15.768], [4.021, 3.854, -15.768], [4.021, 9.996, -15.494], [8.035, 9.996, -15.494], [2.016, 7.637, -14.416], [6.029, 7.637, -14.416], [6.032, 1.41, -14.454], [2.019, 1.408, -14.454], [8.036, 5.794, -13.881], [4.023, 5.794, -13.881], [4.029, 11.816, -13.515], [8.041, 11.816, -13.515], [8.038, 2.754, -13.26], [4.024, 2.754, -13.26], [4.021, 8.748, -13.021], [8.034, 8.748, -13.021], [2.019, 4.448, -12.618], [6.032, 4.448, -12.617], [4.015, 6.791, -11.512], [8.028, 6.791, -11.512], [4.022, 1.21, -11.316], [8.036, 1.21, -11.316], [4.02, 10.521, -11.299], [8.033, 10.521, -11.299], [6.022, 6.093, -10.146], [2.009, 6.093, -10.146], [2.016, 1.798, -9.966], [6.029, 1.798, -9.966], [6.026, 10.169, -9.899], [2.013, 10.169, -9.899], [6.026, 3.992, -8.722], [2.013, 3.992, -8.722], [6.026, 8.068, -8.596], [2.013, 8.068, -8.596], [2.013, 12.036, -8.337], [6.026, 12.036, -8.337], [4.018, 4.017, -7.221], [8.031, 4.017, -7.221], [8.032, 8.028, -7.147], [4.019, 8.028, -7.147], [8.032, 12.041, -6.978], [4.019, 12.041, -6.978], [4.014, 2.057, -5.678], [4.014, 6.011, -5.722], [4.014, 10.0, -5.657], [0.001, 2.057, -5.678], [0.001, 6.011, -5.722], [0.001, 10.0, -5.657], [6.02, 10.033, -4.257], [6.02, 2.007, -4.257], [6.02, 6.02, -4.257], [2.007, 10.033, -4.257], [2.007, 2.007, -4.257], [2.007, 6.02, -4.257], [6.02, 12.04, -2.838], [6.02, 4.013, -2.838], [6.02, 8.027, -2.838], [2.007, 12.04, -2.838], [2.007, 4.013, -2.838], [2.007, 8.027, -2.838], [0.0, 8.027, -1.419], [0.0, 0.0, -1.419], [0.0, 4.013, -1.419], [4.013, 8.027, -1.419], [4.013, 0.0, -1.419], [4.013, 4.013, -1.419], [0.0, 10.033, 0.0], [0.0, 2.007, 0.0], [0.0, 6.02, 0.0], [4.013, 10.033, 0.0], [4.013, 2.007, 0.0], [4.013, 6.02, 0.0], [2.007, 6.02, 1.419], [2.007, 10.033, 1.419], [2.007, 2.007, 1.419], [6.02, 6.02, 1.419], [6.02, 10.033, 1.419], [6.02, 2.007, 1.419], [2.007, 8.027, 2.838], [2.007, 12.04, 2.838], [2.007, 4.013, 2.838], [6.02, 8.027, 2.838], [6.02, 12.04, 2.838], [6.02, 4.013, 2.838], [4.013, 4.013, 4.257], [4.013, 8.027, 4.257], [4.013, 0.0, 4.257], [8.027, 4.013, 4.257], [8.027, 8.027, 4.257], [8.027, 0.0, 4.257], [4.01, 6.034, 5.607], [4.011, 10.03, 5.766], [4.012, 1.99, 5.692], [8.023, 6.034, 5.607], [8.024, 10.03, 5.766], [8.025, 1.99, 5.692], [2.002, 6.043, 6.972], [6.016, 6.043, 6.972], [2.004, 1.942, 7.129], [6.017, 1.942, 7.129], [2.002, 10.058, 7.272], [6.016, 10.058, 7.271], [6.015, 4.044, 8.374], [2.002, 4.044, 8.374], [1.999, 7.927, 8.601], [6.012, 7.928, 8.601], [2.001, 0.063, 8.762], [6.014, 0.063, 8.762], [8.021, 4.546, 9.709], [4.008, 4.547, 9.71], [4.005, 7.044, 9.913], [8.019, 7.043, 9.913], [4.005, 0.068, 10.265], [8.019, 0.07, 10.266], [1.989, 2.521, 11.302], [6.006, 2.521, 11.302], [1.994, 8.836, 11.39], [6.008, 8.836, 11.39], [8.012, 10.442, 12.083], [3.999, 10.442, 12.083], [3.996, 4.183, 12.134], [8.01, 4.187, 12.134], [8.014, 7.371, 12.504], [4.001, 7.373, 12.505], [3.999, 1.247, 12.67], [8.012, 1.248, 12.676], [6.002, 5.572, 13.251], [1.992, 5.572, 13.251], [6.005, 11.584, 13.483], [1.992, 11.584, 13.483], [8.008, 9.195, 14.578], [3.995, 9.196, 14.578], [8.009, 3.178, 14.615], [3.996, 3.175, 14.614], [1.989, 1.438, 15.319], [1.988, 7.406, 15.167], [6.004, 1.438, 15.319], [6.001, 7.406, 15.167], [1.989, 10.422, 16.012], [1.989, 4.417, 15.994], [6.002, 10.422, 16.012], [6.001, 4.417, 15.994], [8.009, 0.189, 16.673], [8.008, 6.172, 16.575], [3.996, 0.19, 16.672], [3.994, 6.173, 16.576], [1.99, 2.576, 17.927], [1.99, 8.462, 17.803], [6.003, 2.576, 17.927], [6.003, 8.462, 17.803], [8.01, 4.353, 18.555], [8.008, 10.241, 18.438], [3.996, 4.353, 18.555], [3.995, 10.241, 18.438], [8.011, 1.298, 19.268], [8.01, 7.247, 19.166], [3.997, 1.298, 19.268], [3.997, 7.247, 19.167]]}, "structure_relaxed_in_r2scan": {"lattice_angstrom": [[8.027, 0.0, 0.0], [0.0, 12.04, 0.0], [-2.033, -4.426, 35.555]], "species": ["Sn", "Sn", "Sn", "Sn", "Sn", "Sn", "Sn", "Sn", "Pd", "Pd", "Pd", "Pd", "Pd", "Pd", "Pd", "Pd", "Sn", "Sn", "Ge", "Ge", "Ge", "Ge", "Ge", "Ge", "Ge", "Ge", "Ge", "Ge", "Ge", "Ge", "Ge", "Ge", "Ge", "Ge", "Ge", "Ge", "Ge", "Ge", "Ge", "Ge", "Ge", "Ge", "Ge", "Ge", "Ge", "Ge", "Ge", "Ge", "Ge", "Ge", "Ge", "Ge", "Ge", "Ge", "Ge", "Ge", "Ge", "Ge", "Ge", "Ge", "Ge", "Ge", "Ge", "Ge", "Ge", "Ge", "Ge", "Ge", "Ge", "Ge", "Ge", "Ge", "Ge", "Ge", "Ge", "Ge", "Ge", "Ge", "Ge", "Ge", "Ge", "Ge", "Ge", "Ge", "Ge", "Ge", "Ge", "Ge", "Ge", "Ge", "Ge", "Ge", "Ge", "Ge", "Ge", "Ge", "Ge", "Ge", "Ge", "Ge", "Ge", "Ge", "Ge", "Ge", "Ge", "Ge", "Ge", "Ge", "Ge", "Ge", "Ge", "Ge", "Ge", "Ge", "Sn", "Sn", "Sn", "Sn", "Pd", "Pd", "Pd", "Pd", "Pd", "Pd", "Pd", "Pd", "Sn", "Sn", "Sn", "Sn", "Sn", "Sn", "Sn", "Sn", "Pd", "Pd", "Pd", "Pd", "Pd", "Pd", "Pd", "Pd", "Sn", "Sn", "Sn", "Sn", "Sn", "Sn", "Sn", "Sn", "Pd", "Pd", "Pd", "Pd", "Pd", "Pd", "Pd", "Pd"], "cartesian_positions_angstrom": [[8.034, 3.873, -15.788], [4.021, 3.873, -15.788], [4.02, 10.048, -15.473], [8.034, 10.048, -15.473], [2.015, 7.643, -14.44], [6.028, 7.643, -14.44], [6.03, 1.388, -14.464], [2.016, 1.388, -14.464], [8.035, 5.8, -13.903], [4.022, 5.8, -13.903], [4.023, 11.865, -13.428], [8.036, 11.865, -13.428], [8.036, 2.788, -13.28], [4.022, 2.788, -13.28], [4.021, 8.704, -13.048], [8.034, 8.704, -13.048], [2.015, 4.46, -12.624], [6.028, 4.459, -12.624], [4.019, 6.789, -11.519], [8.032, 6.789, -11.519], [4.018, 1.257, -11.324], [8.031, 1.257, -11.324], [4.018, 10.459, -11.309], [8.031, 10.459, -11.309], [6.025, 6.105, -10.118], [2.011, 6.105, -10.119], [2.011, 1.8, -9.979], [6.025, 1.8, -9.979], [6.024, 10.143, -9.916], [2.011, 10.143, -9.916], [6.023, 3.984, -8.708], [2.01, 3.984, -8.708], [6.022, 8.077, -8.563], [2.009, 8.077, -8.563], [2.01, 12.021, -8.354], [6.023, 12.021, -8.354], [4.016, 4.008, -7.216], [8.029, 4.008, -7.216], [8.028, 8.033, -7.126], [4.015, 8.033, -7.126], [8.029, 12.036, -6.991], [4.016, 12.036, -6.991], [4.014, 2.049, -5.679], [4.014, 6.004, -5.72], [4.014, 10.008, -5.652], [0.0, 2.049, -5.679], [0.0, 6.004, -5.72], [0.0, 10.008, -5.652], [6.02, 10.033, -4.257], [6.02, 2.007, -4.257], [6.02, 6.02, -4.257], [2.007, 10.033, -4.257], [2.007, 2.007, -4.257], [2.007, 6.02, -4.257], [6.02, 12.04, -2.838], [6.02, 4.013, -2.838], [6.02, 8.027, -2.838], [2.007, 12.04, -2.838], [2.007, 4.013, -2.838], [2.007, 8.027, -2.838], [0.0, 8.027, -1.419], [0.0, 0.0, -1.419], [0.0, 4.013, -1.419], [4.013, 8.027, -1.419], [4.013, 0.0, -1.419], [4.013, 4.013, -1.419], [0.0, 10.033, 0.0], [0.0, 2.007, 0.0], [0.0, 6.02, 0.0], [4.013, 10.033, 0.0], [4.013, 2.007, 0.0], [4.013, 6.02, 0.0], [2.007, 6.02, 1.419], [2.007, 10.033, 1.419], [2.007, 2.007, 1.419], [6.02, 6.02, 1.419], [6.02, 10.033, 1.419], [6.02, 2.007, 1.419], [2.007, 8.027, 2.838], [2.007, 12.04, 2.838], [2.007, 4.013, 2.838], [6.02, 8.027, 2.838], [6.02, 12.04, 2.838], [6.02, 4.013, 2.838], [4.013, 4.013, 4.257], [4.013, 8.027, 4.257], [4.013, 0.0, 4.257], [8.027, 4.013, 4.257], [8.027, 8.027, 4.257], [8.027, 0.0, 4.257], [4.011, 6.04, 5.612], [4.01, 10.032, 5.742], [4.01, 1.991, 5.693], [8.024, 6.04, 5.612], [8.024, 10.032, 5.742], [8.024, 1.991, 5.693], [2.004, 6.039, 6.979], [6.017, 6.039, 6.979], [2.003, 1.951, 7.128], [6.016, 1.951, 7.128], [2.003, 10.067, 7.224], [6.017, 10.067, 7.224], [6.014, 4.052, 8.388], [2.002, 4.052, 8.388], [2.0, 7.95, 8.576], [6.014, 7.95, 8.576], [1.999, 0.052, 8.736], [6.013, 0.052, 8.736], [8.021, 4.579, 9.731], [4.008, 4.579, 9.731], [4.006, 7.05, 9.916], [8.019, 7.05, 9.916], [4.005, -0.012, 10.24], [8.019, -0.011, 10.241], [1.989, 2.529, 11.337], [6.004, 2.529, 11.337], [1.992, 8.846, 11.393], [6.005, 8.846, 11.393], [8.011, 10.442, 12.118], [3.998, 10.442, 12.118], [3.997, 4.158, 12.163], [8.01, 4.16, 12.163], [8.012, 7.389, 12.509], [3.999, 7.39, 12.51], [3.997, 1.198, 12.621], [8.01, 1.199, 12.623], [6.003, 5.583, 13.236], [1.991, 5.583, 13.236], [6.004, 11.586, 13.535], [1.99, 11.586, 13.535], [8.009, 9.179, 14.606], [3.995, 9.18, 14.606], [8.009, 3.132, 14.608], [3.996, 3.131, 14.608], [1.988, 1.45, 15.361], [1.988, 7.387, 15.193], [6.003, 1.45, 15.361], [6.002, 7.387, 15.193], [1.988, 10.404, 16.029], [1.988, 4.4, 15.96], [6.002, 10.404, 16.029], [6.001, 4.4, 15.96], [8.009, 0.172, 16.674], [8.008, 6.132, 16.565], [3.995, 0.173, 16.674], [3.995, 6.132, 16.565], [1.988, 2.599, 17.935], [1.988, 8.446, 17.812], [6.001, 2.599, 17.935], [6.001, 8.446, 17.812], [8.008, 4.365, 18.572], [8.008, 10.235, 18.445], [3.994, 4.365, 18.572], [3.994, 10.236, 18.445], [8.008, 1.303, 19.234], [8.007, 7.217, 19.138], [3.994, 1.303, 19.233], [3.994, 7.217, 19.138]]}}, {"contact_face": "(010)", "contact_strains_percent": [3.5, -1.7], "area_angstrom2": 80.5, "formula": "Ge90Pd32Sn32", "electron_barrier_eV": 0.65, "hole_barrier_eV": 0.0, "interface_energy_J_per_m2": 0.86, "k_mesh": [4, 4, 1], "largest_force_eV_per_angstrom": 0.026, "relaxation_settled": true, "thickest_mixed_layer_angstrom": 0.0, "contact_atoms": 64, "contact_atoms_over_3.6_angstrom_from_the_semiconductors": 48, "structure_from_the_learned_potential": {"lattice_angstrom": [[4.013, 8.027, 0.0], [-8.027, 4.013, 0.0], [1.387, -5.768, 41.546]], "species": ["Pd", "Sn", "Pd", "Sn", "Sn", "Sn", "Pd", "Pd", "Sn", "Sn", "Pd", "Pd", "Sn", "Pd", "Sn", "Pd", "Ge", "Ge", "Ge", "Ge", "Ge", "Ge", "Ge", "Ge", "Ge", "Ge", "Ge", "Ge", "Ge", "Ge", "Ge", "Ge", "Ge", "Ge", "Ge", "Ge", "Ge", "Ge", "Ge", "Ge", "Ge", "Ge", "Ge", "Ge", "Ge", "Ge", "Ge", "Ge", "Ge", "Ge", "Ge", "Ge", "Ge", "Ge", "Ge", "Ge", "Ge", "Ge", "Ge", "Ge", "Ge", "Ge", "Ge", "Ge", "Ge", "Ge", "Ge", "Ge", "Ge", "Ge", "Ge", "Ge", "Ge", "Ge", "Ge", "Ge", "Ge", "Ge", "Ge", "Ge", "Ge", "Ge", "Ge", "Ge", "Ge", "Ge", "Ge", "Ge", "Ge", "Ge", "Ge", "Ge", "Ge", "Ge", "Ge", "Ge", "Ge", "Ge", "Ge", "Ge", "Ge", "Ge", "Ge", "Ge", "Ge", "Ge", "Pd", "Sn", "Pd", "Sn", "Pd", "Pd", "Sn", "Sn", "Pd", "Pd", "Sn", "Sn", "Sn", "Pd", "Sn", "Pd", "Pd", "Pd", "Pd", "Pd", "Sn", "Sn", "Sn", "Sn", "Sn", "Sn", "Sn", "Sn", "Pd", "Pd", "Pd", "Pd", "Pd", "Pd", "Pd", "Pd", "Sn", "Sn", "Sn", "Sn", "Sn", "Sn", "Sn", "Sn", "Pd", "Pd", "Pd", "Pd"], "cartesian_positions_angstrom": [[-0.051, 2.032, -15.414], [-3.35, 5.72, -15.242], [-3.247, 1.813, -15.28], [0.337, 4.864, -15.206], [2.646, 7.693, -15.172], [-1.692, 10.85, -15.085], [-5.336, 7.707, -15.128], [-2.035, 8.1, -15.027], [-6.19, 5.592, -13.519], [-1.59, 3.056, -13.474], [-1.319, 5.79, -13.346], [-3.999, 4.05, -13.176], [0.015, 8.172, -13.189], [1.748, 6.066, -13.153], [-3.833, 8.282, -12.982], [-0.526, 0.6, -12.731], [-3.927, 5.962, -11.508], [-4.02, 10.529, -11.519], [-4.034, 2.22, -11.456], [0.07, 5.082, -11.358], [0.027, 2.48, -11.092], [2.069, 5.96, -10.061], [-2.032, 10.107, -10.04], [-1.93, 5.915, -10.028], [-5.874, 6.053, -9.903], [-2.092, 2.037, -9.888], [-1.977, 8.024, -8.654], [1.959, 7.978, -8.594], [-6.027, 4.018, -8.52], [-5.923, 8.051, -8.494], [-2.052, 4.024, -8.446], [-0.016, 8.023, -7.145], [3.974, 8.026, -7.141], [-3.929, 8.032, -7.108], [0.028, 4.02, -7.114], [-4.052, 4.024, -7.052], [-0.005, 10.017, -5.68], [-4.01, 6.04, -5.665], [-4.0, 10.044, -5.689], [-0.002, 2.006, -5.694], [-0.003, 6.027, -5.689], [2.007, 6.02, -4.257], [-2.007, 2.007, -4.257], [-2.007, 6.02, -4.257], [-2.007, 10.033, -4.257], [-6.02, 6.02, -4.257], [2.007, 8.027, -2.838], [-2.007, 4.013, -2.838], [-2.007, 8.027, -2.838], [-6.02, 4.013, -2.838], [-6.02, 8.027, -2.838], [-4.013, 8.027, -1.419], [0.0, 0.0, -1.419], [0.0, 4.013, -1.419], [0.0, 8.027, -1.419], [-4.013, 4.013, -1.419], [-4.013, 10.033, 0.0], [0.0, 2.007, 0.0], [0.0, 6.02, 0.0], [0.0, 10.033, 0.0], [-4.013, 6.02, 0.0], [-2.007, 6.02, 1.419], [-2.007, 10.033, 1.419], [-6.02, 6.02, 1.419], [2.007, 6.02, 1.419], [-2.007, 2.007, 1.419], [-2.007, 8.027, 2.838], [-6.02, 4.013, 2.838], [-6.02, 8.027, 2.838], [2.007, 8.027, 2.838], [-2.007, 4.013, 2.838], [0.0, 4.013, 4.257], [0.0, 8.027, 4.257], [-4.013, 4.013, 4.257], [-4.013, 8.027, 4.257], [0.0, 0.0, 4.257], [-0.001, 6.022, 5.686], [-0.009, 10.032, 5.693], [-4.003, 6.017, 5.68], [-4.015, 10.032, 5.675], [-0.012, 2.009, 5.675], [-6.025, 6.0, 7.078], [2.014, 6.035, 7.103], [-2.028, 10.021, 7.119], [-2.009, 2.003, 7.118], [-2.003, 6.022, 7.124], [-5.979, 8.013, 8.47], [-6.108, 4.011, 8.529], [-2.034, 4.008, 8.542], [2.031, 8.029, 8.567], [-1.968, 8.027, 8.572], [0.049, 4.003, 9.869], [-4.113, 3.989, 9.918], [-4.01, 8.015, 9.948], [0.054, 8.079, 10.016], [3.987, 8.031, 10.083], [0.087, 5.988, 11.306], [-4.158, 5.982, 11.334], [-0.071, 2.114, 11.452], [-3.988, 9.956, 11.462], [-4.07, 2.068, 11.487], [-2.028, 5.557, 12.517], [-2.071, 2.944, 12.783], [2.026, 5.806, 12.876], [-1.999, 9.537, 12.937], [-6.107, 6.077, 12.938], [-1.487, 7.436, 14.162], [-6.188, 3.756, 14.412], [-3.751, 1.965, 14.588], [2.003, 7.885, 14.614], [-6.044, 7.995, 14.601], [-0.684, 2.248, 14.773], [-0.421, 4.981, 14.904], [-3.85, 6.468, 14.957], [-3.978, 11.972, 16.454], [-4.697, 4.338, 16.558], [-4.323, 9.223, 16.516], [-0.633, 8.367, 16.604], [-2.34, 3.17, 16.635], [1.244, 6.221, 16.704], [-6.686, 6.328, 16.671], [-1.957, 6.003, 16.844], [-5.876, 8.061, 18.637], [-3.896, 2.051, 18.579], [-2.647, 8.335, 18.521], [-0.643, 2.237, 18.56], [-4.025, 6.007, 18.612], [2.038, 7.97, 18.547], [-0.311, 5.014, 18.673], [-2.346, 11.136, 18.473], [-0.644, 8.329, 20.5], [-6.673, 6.289, 20.527], [-4.252, 9.25, 20.504], [-2.274, 3.208, 20.526], [1.281, 6.261, 20.549], [-4.755, 4.234, 20.515], [-2.004, 6.023, 20.522], [-8.009, 3.994, 20.487], [-5.912, 8.044, 22.426], [-3.891, 2.043, 22.462], [-2.627, 8.282, 22.455], [-0.636, 2.286, 22.489], [-3.987, 5.978, 22.477], [2.042, 8.019, 22.448], [-0.376, 5.056, 22.472], [-2.355, 11.1, 22.451], [-0.606, 8.299, 24.366], [-6.668, 6.336, 24.426], [-4.318, 9.296, 24.302], [-2.283, 3.17, 24.504], [1.245, 6.244, 24.337], [-4.747, 4.229, 24.398], [-1.981, 5.969, 24.458], [-8.004, 4.043, 24.418]]}, "structure_relaxed_in_r2scan": {"lattice_angstrom": [[4.013, 8.027, 0.0], [-8.027, 4.013, 0.0], [1.392, -5.773, 41.539]], "species": ["Pd", "Sn", "Pd", "Sn", "Sn", "Sn", "Pd", "Pd", "Sn", "Sn", "Pd", "Pd", "Sn", "Pd", "Sn", "Pd", "Ge", "Ge", "Ge", "Ge", "Ge", "Ge", "Ge", "Ge", "Ge", "Ge", "Ge", "Ge", "Ge", "Ge", "Ge", "Ge", "Ge", "Ge", "Ge", "Ge", "Ge", "Ge", "Ge", "Ge", "Ge", "Ge", "Ge", "Ge", "Ge", "Ge", "Ge", "Ge", "Ge", "Ge", "Ge", "Ge", "Ge", "Ge", "Ge", "Ge", "Ge", "Ge", "Ge", "Ge", "Ge", "Ge", "Ge", "Ge", "Ge", "Ge", "Ge", "Ge", "Ge", "Ge", "Ge", "Ge", "Ge", "Ge", "Ge", "Ge", "Ge", "Ge", "Ge", "Ge", "Ge", "Ge", "Ge", "Ge", "Ge", "Ge", "Ge", "Ge", "Ge", "Ge", "Ge", "Ge", "Ge", "Ge", "Ge", "Ge", "Ge", "Ge", "Ge", "Ge", "Ge", "Ge", "Ge", "Ge", "Ge", "Ge", "Pd", "Sn", "Pd", "Sn", "Pd", "Pd", "Sn", "Sn", "Pd", "Pd", "Sn", "Sn", "Sn", "Pd", "Sn", "Pd", "Pd", "Pd", "Pd", "Pd", "Sn", "Sn", "Sn", "Sn", "Sn", "Sn", "Sn", "Sn", "Pd", "Pd", "Pd", "Pd", "Pd", "Pd", "Pd", "Pd", "Sn", "Sn", "Sn", "Sn", "Sn", "Sn", "Sn", "Sn", "Pd", "Pd", "Pd", "Pd"], "cartesian_positions_angstrom": [[-0.039, 2.039, -15.428], [-3.315, 5.693, -15.246], [-3.25, 1.821, -15.252], [0.343, 4.855, -15.208], [2.623, 7.735, -15.155], [-1.722, 10.822, -15.082], [-5.314, 7.698, -15.131], [-2.072, 8.094, -14.99], [-6.148, 5.596, -13.554], [-1.574, 3.034, -13.446], [-1.301, 5.76, -13.336], [-4.003, 4.015, -13.179], [-0.015, 8.162, -13.169], [1.765, 6.091, -13.168], [-3.878, 8.247, -12.932], [-0.452, 0.598, -12.738], [-3.94, 5.918, -11.473], [-4.029, 10.527, -11.484], [-4.031, 2.189, -11.427], [0.075, 5.084, -11.322], [0.024, 2.486, -11.056], [2.063, 5.966, -10.017], [-2.04, 10.114, -10.015], [-1.934, 5.905, -10.009], [-5.88, 6.038, -9.884], [-2.096, 2.034, -9.864], [-1.986, 8.02, -8.651], [1.956, 7.983, -8.568], [-6.029, 4.016, -8.499], [-5.928, 8.04, -8.484], [-2.059, 4.019, -8.433], [-0.028, 8.03, -7.136], [3.98, 8.023, -7.127], [-3.932, 8.03, -7.101], [0.024, 4.015, -7.115], [-4.053, 4.026, -7.036], [-0.006, 10.018, -5.674], [-4.012, 6.039, -5.659], [-4.001, 10.042, -5.686], [-0.004, 2.003, -5.69], [-0.004, 6.025, -5.693], [2.007, 6.02, -4.257], [-2.007, 2.007, -4.257], [-2.007, 6.02, -4.257], [-2.007, 10.033, -4.257], [-6.02, 6.02, -4.257], [2.007, 8.027, -2.838], [-2.007, 4.013, -2.838], [-2.007, 8.027, -2.838], [-6.02, 4.013, -2.838], [-6.02, 8.027, -2.838], [-4.013, 8.027, -1.419], [0.0, 0.0, -1.419], [0.0, 4.013, -1.419], [0.0, 8.027, -1.419], [-4.013, 4.013, -1.419], [-4.013, 10.033, 0.0], [0.0, 2.007, 0.0], [0.0, 6.02, 0.0], [0.0, 10.033, 0.0], [-4.013, 6.02, 0.0], [-2.007, 6.02, 1.419], [-2.007, 10.033, 1.419], [-6.02, 6.02, 1.419], [2.007, 6.02, 1.419], [-2.007, 2.007, 1.419], [-2.007, 8.027, 2.838], [-6.02, 4.013, 2.838], [-6.02, 8.027, 2.838], [2.007, 8.027, 2.838], [-2.007, 4.013, 2.838], [0.0, 4.013, 4.257], [0.0, 8.027, 4.257], [-4.013, 4.013, 4.257], [-4.013, 8.027, 4.257], [0.0, 0.0, 4.257], [-0.0, 6.021, 5.683], [-0.004, 10.034, 5.695], [-4.001, 6.015, 5.678], [-4.014, 10.032, 5.672], [-0.009, 2.008, 5.674], [-6.021, 5.999, 7.072], [2.015, 6.033, 7.096], [-2.027, 10.025, 7.114], [-2.003, 2.001, 7.122], [-1.999, 6.022, 7.119], [-5.978, 8.01, 8.456], [-6.102, 4.014, 8.524], [-2.029, 4.011, 8.543], [2.036, 8.02, 8.561], [-1.975, 8.03, 8.554], [0.057, 4.006, 9.858], [-4.106, 4.001, 9.908], [-4.006, 8.022, 9.924], [0.051, 8.069, 9.992], [3.994, 8.033, 10.076], [0.091, 5.992, 11.288], [-4.152, 6.001, 11.312], [-0.07, 2.121, 11.435], [-3.979, 9.952, 11.44], [-4.068, 2.061, 11.44], [-2.027, 5.542, 12.482], [-2.081, 2.943, 12.746], [2.026, 5.838, 12.852], [-1.988, 9.541, 12.908], [-6.092, 6.121, 12.901], [-1.554, 7.43, 14.164], [-6.155, 3.793, 14.36], [-3.77, 1.938, 14.6], [2.025, 7.894, 14.594], [-6.034, 8.027, 14.604], [-0.706, 2.27, 14.763], [-0.434, 4.997, 14.873], [-3.885, 6.452, 14.982], [-3.948, 11.975, 16.418], [-4.718, 4.347, 16.558], [-4.3, 9.248, 16.511], [-0.618, 8.323, 16.584], [-2.349, 3.177, 16.637], [1.242, 6.211, 16.679], [-6.719, 6.351, 16.674], [-1.97, 5.993, 16.857], [-5.854, 8.072, 18.628], [-3.901, 2.01, 18.547], [-2.65, 8.345, 18.509], [-0.657, 2.242, 18.578], [-4.024, 6.011, 18.616], [2.055, 7.944, 18.54], [-0.292, 5.037, 18.668], [-2.346, 11.135, 18.467], [-0.647, 8.32, 20.492], [-6.676, 6.288, 20.514], [-4.256, 9.252, 20.499], [-2.298, 3.189, 20.514], [1.272, 6.273, 20.565], [-4.768, 4.236, 20.515], [-2.013, 5.991, 20.523], [-8.0, 3.984, 20.498], [-5.901, 8.027, 22.404], [-3.876, 2.037, 22.454], [-2.618, 8.308, 22.446], [-0.643, 2.289, 22.471], [-3.983, 5.98, 22.477], [2.047, 8.012, 22.455], [-0.375, 5.048, 22.47], [-2.332, 11.11, 22.455], [-0.607, 8.288, 24.352], [-6.684, 6.354, 24.428], [-4.338, 9.264, 24.301], [-2.282, 3.164, 24.501], [1.223, 6.227, 24.34], [-4.74, 4.261, 24.422], [-1.979, 5.954, 24.46], [-7.986, 4.03, 24.391]]}}, {"contact_face": "(011)", "contact_strains_percent": [6.2, -1.8], "area_angstrom2": 96.6, "formula": "Ge96Pd32Sn28", "electron_barrier_eV": 0.62, "hole_barrier_eV": 0.03, "interface_energy_J_per_m2": 0.65, "k_mesh": [4, 2, 1], "largest_force_eV_per_angstrom": 0.058, "relaxation_settled": true, "thickest_mixed_layer_angstrom": 0.0, "contact_atoms": 60, "contact_atoms_over_3.6_angstrom_from_the_semiconductors": 38, "structure_from_the_learned_potential": {"lattice_angstrom": [[8.027, 0.0, 0.0], [0.0, 12.04, 0.0], [-1.957, 2.989, 35.318]], "species": ["Sn", "Sn", "Sn", "Sn", "Pd", "Pd", "Pd", "Pd", "Pd", "Pd", "Pd", "Pd", "Sn", "Sn", "Ge", "Ge", "Ge", "Ge", "Ge", "Ge", "Ge", "Ge", "Ge", "Ge", "Ge", "Ge", "Ge", "Ge", "Ge", "Ge", "Ge", "Ge", "Ge", "Ge", "Ge", "Ge", "Ge", "Ge", "Ge", "Ge", "Ge", "Ge", "Ge", "Ge", "Ge", "Ge", "Ge", "Ge", "Ge", "Ge", "Ge", "Ge", "Ge", "Ge", "Ge", "Ge", "Ge", "Ge", "Ge", "Ge", "Ge", "Ge", "Ge", "Ge", "Ge", "Ge", "Ge", "Ge", "Ge", "Ge", "Ge", "Ge", "Ge", "Ge", "Ge", "Ge", "Ge", "Ge", "Ge", "Ge", "Ge", "Ge", "Ge", "Ge", "Ge", "Ge", "Ge", "Ge", "Ge", "Ge", "Ge", "Ge", "Ge", "Ge", "Ge", "Ge", "Ge", "Ge", "Ge", "Ge", "Ge", "Ge", "Ge", "Ge", "Ge", "Ge", "Ge", "Ge", "Ge", "Ge", "Sn", "Sn", "Pd", "Pd", "Pd", "Pd", "Pd", "Pd", "Pd", "Pd", "Sn", "Sn", "Sn", "Sn", "Sn", "Sn", "Sn", "Sn", "Pd", "Pd", "Pd", "Pd", "Pd", "Pd", "Pd", "Pd", "Sn", "Sn", "Sn", "Sn", "Sn", "Sn", "Sn", "Sn", "Pd", "Pd", "Pd", "Pd", "Pd", "Pd", "Pd", "Pd", "Sn", "Sn", "Sn", "Sn"], "cartesian_positions_angstrom": [[2.044, 1.228, -14.501], [6.069, 6.804, -14.557], [6.052, 0.493, -14.346], [2.048, 7.526, -14.415], [4.327, 2.506, -13.698], [0.319, 5.539, -13.708], [0.346, 11.548, -13.299], [4.361, 8.52, -13.358], [7.728, 2.48, -13.548], [3.734, 5.574, -13.534], [3.802, 11.594, -13.123], [7.828, 8.459, -13.159], [6.03, 4.333, -12.577], [2.015, 3.724, -12.573], [8.04, 6.677, -11.464], [4.028, 1.369, -11.461], [8.015, 10.101, -11.321], [4.006, 9.907, -11.322], [8.035, 1.206, -11.42], [4.018, 6.87, -11.413], [6.022, 6.12, -10.097], [2.014, 1.932, -10.097], [2.011, 6.218, -10.047], [6.027, 1.829, -10.047], [6.009, 10.049, -9.89], [1.996, 10.015, -9.892], [2.017, 4.052, -8.72], [6.03, 3.996, -8.721], [6.046, 8.032, -8.491], [2.03, 12.046, -8.505], [1.991, 8.053, -8.433], [6.005, 12.024, -8.443], [8.035, 4.021, -7.218], [4.021, 4.01, -7.219], [4.03, 8.026, -7.079], [8.043, 12.047, -7.085], [8.018, 8.031, -7.043], [4.003, 12.043, -7.053], [4.011, 2.039, -5.694], [4.018, 5.994, -5.704], [4.014, 10.028, -5.66], [0.004, 2.036, -5.705], [-0.002, 5.991, -5.693], [0.001, 10.049, -5.658], [6.02, 10.033, -4.257], [6.02, 2.007, -4.257], [6.02, 6.02, -4.257], [2.007, 10.033, -4.257], [2.007, 2.007, -4.257], [2.007, 6.02, -4.257], [6.02, 12.04, -2.838], [6.02, 4.013, -2.838], [6.02, 8.027, -2.838], [2.007, 12.04, -2.838], [2.007, 4.013, -2.838], [2.007, 8.027, -2.838], [0.0, 8.027, -1.419], [0.0, 0.0, -1.419], [0.0, 4.013, -1.419], [4.013, 8.027, -1.419], [4.013, 0.0, -1.419], [4.013, 4.013, -1.419], [0.0, 10.033, 0.0], [0.0, 2.007, 0.0], [0.0, 6.02, 0.0], [4.013, 10.033, 0.0], [4.013, 2.007, 0.0], [4.013, 6.02, 0.0], [2.007, 6.02, 1.419], [2.007, 10.033, 1.419], [2.007, 2.007, 1.419], [6.02, 6.02, 1.419], [6.02, 10.033, 1.419], [6.02, 2.007, 1.419], [2.007, 8.027, 2.838], [2.007, 12.04, 2.838], [2.007, 4.013, 2.838], [6.02, 8.027, 2.838], [6.02, 12.04, 2.838], [6.02, 4.013, 2.838], [4.013, 4.013, 4.257], [4.013, 8.027, 4.257], [4.013, 0.0, 4.257], [8.027, 4.013, 4.257], [8.027, 8.027, 4.257], [8.027, 0.0, 4.257], [4.022, 6.019, 5.641], [4.013, 10.029, 5.76], [3.998, 2.007, 5.665], [8.011, 6.019, 5.66], [8.025, 10.035, 5.758], [8.037, 2.007, 5.646], [2.017, 6.0, 7.022], [6.03, 2.021, 7.029], [6.0, 6.023, 7.077], [1.989, 2.0, 7.089], [6.02, 10.054, 7.265], [2.002, 9.998, 7.262], [6.019, 4.0, 8.47], [2.005, 4.031, 8.473], [2.001, 7.848, 8.617], [6.016, 0.164, 8.618], [6.018, 7.946, 8.666], [2.006, 0.061, 8.663], [8.022, 7.197, 9.986], [4.007, 0.788, 9.99], [4.011, 3.958, 9.897], [8.02, 4.126, 9.899], [-0.008, 0.63, 10.027], [4.0, 7.38, 10.031], [2.026, 10.318, 11.143], [6.037, 9.715, 11.145], [4.234, 5.595, 11.722], [0.234, 2.442, 11.691], [4.332, 11.561, 12.119], [0.304, 8.477, 12.112], [3.692, 2.485, 11.857], [7.7, 5.534, 11.916], [7.738, 11.533, 12.267], [3.72, 8.511, 12.279], [1.992, 0.777, 13.073], [1.988, 6.523, 12.982], [6.012, 1.506, 12.912], [5.995, 7.243, 13.127], [-0.061, 9.776, 14.399], [0.044, 3.791, 14.044], [3.965, 10.25, 14.402], [4.045, 4.23, 14.04], [6.197, 11.679, 14.967], [6.302, 5.489, 15.142], [2.276, 2.514, 15.1], [2.2, 8.379, 15.036], [5.724, 8.501, 15.584], [5.748, 2.59, 15.416], [1.712, 11.557, 15.514], [1.725, 5.417, 15.496], [4.013, 0.767, 16.332], [3.99, 6.611, 16.388], [-0.048, 1.342, 16.318], [0.005, 7.284, 16.395], [2.079, 9.745, 17.493], [2.134, 3.659, 17.571], [6.119, 10.422, 17.502], [6.1, 4.232, 17.555], [0.36, 11.618, 18.388], [0.373, 5.478, 18.38], [4.368, 2.407, 18.465], [4.39, 8.528, 18.308], [7.913, 8.652, 18.855], [7.836, 2.482, 18.79], [3.803, 11.545, 18.745], [3.911, 5.357, 18.928], [6.065, 0.765, 19.84], [6.147, 6.783, 19.493], [2.04, 1.207, 19.837], [2.144, 7.261, 19.498]]}, "structure_relaxed_in_r2scan": {"lattice_angstrom": [[8.027, 0.0, 0.0], [0.0, 12.04, 0.0], [-2.007, 2.977, 35.392]], "species": ["Sn", "Sn", "Sn", "Sn", "Pd", "Pd", "Pd", "Pd", "Pd", "Pd", "Pd", "Pd", "Sn", "Sn", "Ge", "Ge", "Ge", "Ge", "Ge", "Ge", "Ge", "Ge", "Ge", "Ge", "Ge", "Ge", "Ge", "Ge", "Ge", "Ge", "Ge", "Ge", "Ge", "Ge", "Ge", "Ge", "Ge", "Ge", "Ge", "Ge", "Ge", "Ge", "Ge", "Ge", "Ge", "Ge", "Ge", "Ge", "Ge", "Ge", "Ge", "Ge", "Ge", "Ge", "Ge", "Ge", "Ge", "Ge", "Ge", "Ge", "Ge", "Ge", "Ge", "Ge", "Ge", "Ge", "Ge", "Ge", "Ge", "Ge", "Ge", "Ge", "Ge", "Ge", "Ge", "Ge", "Ge", "Ge", "Ge", "Ge", "Ge", "Ge", "Ge", "Ge", "Ge", "Ge", "Ge", "Ge", "Ge", "Ge", "Ge", "Ge", "Ge", "Ge", "Ge", "Ge", "Ge", "Ge", "Ge", "Ge", "Ge", "Ge", "Ge", "Ge", "Ge", "Ge", "Ge", "Ge", "Ge", "Ge", "Sn", "Sn", "Pd", "Pd", "Pd", "Pd", "Pd", "Pd", "Pd", "Pd", "Sn", "Sn", "Sn", "Sn", "Sn", "Sn", "Sn", "Sn", "Pd", "Pd", "Pd", "Pd", "Pd", "Pd", "Pd", "Pd", "Sn", "Sn", "Sn", "Sn", "Sn", "Sn", "Sn", "Sn", "Pd", "Pd", "Pd", "Pd", "Pd", "Pd", "Pd", "Pd", "Sn", "Sn", "Sn", "Sn"], "cartesian_positions_angstrom": [[1.986, 1.046, -14.465], [6.002, 6.991, -14.58], [6.019, 0.46, -14.347], [2.036, 7.487, -14.504], [4.224, 2.447, -13.792], [0.208, 5.602, -13.778], [0.195, 11.551, -13.143], [4.167, 8.467, -13.179], [7.708, 2.46, -13.622], [3.759, 5.581, -13.57], [3.84, 11.564, -13.103], [7.911, 8.444, -13.158], [5.983, 4.287, -12.677], [1.953, 3.777, -12.701], [8.043, 6.665, -11.473], [4.029, 1.352, -11.493], [8.033, 9.994, -11.262], [4.024, 9.979, -11.249], [8.046, 1.27, -11.424], [4.035, 6.76, -11.384], [6.052, 6.154, -10.049], [2.035, 1.917, -10.092], [2.008, 6.192, -10.039], [6.024, 1.863, -10.073], [6.031, 10.043, -9.854], [2.011, 10.014, -9.857], [2.017, 4.039, -8.72], [6.031, 4.009, -8.722], [6.042, 8.042, -8.45], [2.023, 12.043, -8.491], [1.999, 8.035, -8.422], [6.016, 12.046, -8.452], [8.036, 4.017, -7.223], [4.023, 4.013, -7.223], [4.026, 8.021, -7.056], [8.041, 12.058, -7.075], [8.026, 8.036, -7.03], [4.01, 12.044, -7.057], [4.012, 2.039, -5.701], [4.017, 5.988, -5.698], [4.013, 10.031, -5.659], [0.004, 2.043, -5.702], [-0.001, 5.99, -5.695], [0.002, 10.054, -5.657], [6.02, 10.033, -4.257], [6.02, 2.007, -4.257], [6.02, 6.02, -4.257], [2.007, 10.033, -4.257], [2.007, 2.007, -4.257], [2.007, 6.02, -4.257], [6.02, 12.04, -2.838], [6.02, 4.013, -2.838], [6.02, 8.027, -2.838], [2.007, 12.04, -2.838], [2.007, 4.013, -2.838], [2.007, 8.027, -2.838], [0.0, 8.027, -1.419], [0.0, 0.0, -1.419], [0.0, 4.013, -1.419], [4.013, 8.027, -1.419], [4.013, 0.0, -1.419], [4.013, 4.013, -1.419], [0.0, 10.033, 0.0], [0.0, 2.007, 0.0], [0.0, 6.02, 0.0], [4.013, 10.033, 0.0], [4.013, 2.007, 0.0], [4.013, 6.02, 0.0], [2.007, 6.02, 1.419], [2.007, 10.033, 1.419], [2.007, 2.007, 1.419], [6.02, 6.02, 1.419], [6.02, 10.033, 1.419], [6.02, 2.007, 1.419], [2.007, 8.027, 2.838], [2.007, 12.04, 2.838], [2.007, 4.013, 2.838], [6.02, 8.027, 2.838], [6.02, 12.04, 2.838], [6.02, 4.013, 2.838], [4.013, 4.013, 4.257], [4.013, 8.027, 4.257], [4.013, 0.0, 4.257], [8.027, 4.013, 4.257], [8.027, 8.027, 4.257], [8.027, 0.0, 4.257], [4.021, 6.016, 5.628], [4.012, 10.034, 5.763], [4.007, 2.002, 5.656], [8.022, 6.021, 5.643], [8.024, 10.035, 5.763], [8.038, 2.006, 5.647], [2.02, 6.017, 7.01], [6.03, 2.0, 7.034], [6.01, 6.011, 7.038], [2.002, 2.003, 7.074], [6.017, 10.043, 7.268], [2.005, 10.012, 7.265], [6.021, 4.005, 8.432], [2.014, 4.033, 8.436], [2.018, 7.872, 8.609], [6.029, 0.136, 8.641], [6.004, 7.911, 8.618], [1.994, 0.079, 8.658], [8.02, 7.299, 9.955], [4.009, 0.735, 9.994], [4.02, 4.056, 9.838], [8.029, 4.067, 9.825], [0.001, 0.65, 10.056], [4.013, 7.392, 10.037], [2.096, 10.275, 11.263], [6.092, 9.76, 11.24], [4.166, 5.613, 11.722], [0.21, 2.476, 11.668], [4.367, 11.586, 12.192], [0.294, 8.473, 12.144], [3.847, 2.493, 11.715], [7.903, 5.588, 11.748], [7.845, 11.597, 12.354], [3.841, 8.453, 12.343], [2.061, 0.95, 13.034], [2.016, 6.562, 13.064], [6.056, 1.551, 12.908], [6.076, 7.071, 13.148], [-0.038, 9.756, 14.438], [0.049, 3.92, 13.993], [4.038, 10.165, 14.439], [4.04, 4.162, 14.014], [6.198, 11.716, 14.929], [6.213, 5.441, 15.279], [2.192, 2.547, 15.175], [2.227, 8.378, 15.164], [5.821, 8.42, 15.599], [5.864, 2.632, 15.376], [1.797, 11.594, 15.379], [1.849, 5.374, 15.508], [4.047, 0.851, 16.287], [4.015, 6.622, 16.506], [-0.025, 1.297, 16.301], [0.056, 7.158, 16.444], [2.0, 9.859, 17.515], [2.08, 3.689, 17.651], [6.063, 10.414, 17.453], [6.036, 4.146, 17.668], [0.209, 11.655, 18.445], [0.267, 5.43, 18.591], [4.223, 2.36, 18.578], [4.269, 8.607, 18.371], [7.845, 8.65, 18.784], [7.886, 2.441, 18.772], [3.86, 11.589, 18.671], [3.879, 5.316, 19.027], [6.04, 0.829, 19.942], [6.047, 6.856, 19.525], [2.003, 1.066, 19.963], [2.091, 7.278, 19.526]]}}, {"contact_face": "(100)", "contact_strains_percent": [2.2, -6.8], "area_angstrom2": 96.6, "formula": "Ge97Pd49Sn40", "electron_barrier_eV": 0.57, "hole_barrier_eV": 0.09, "interface_energy_J_per_m2": 0.77, "k_mesh": [4, 2, 1], "largest_force_eV_per_angstrom": 0.085, "relaxation_settled": true, "thickest_mixed_layer_angstrom": 0.4, "contact_atoms": 89, "contact_atoms_over_3.6_angstrom_from_the_semiconductors": 59, "structure_from_the_learned_potential": {"lattice_angstrom": [[8.027, 0.0, 0.0], [0.0, 12.04, 0.0], [1.939, 6.012, 40.117]], "species": ["Pd", "Pd", "Pd", "Pd", "Sn", "Sn", "Sn", "Sn", "Sn", "Sn", "Sn", "Sn", "Pd", "Pd", "Pd", "Pd", "Pd", "Pd", "Pd", "Pd", "Ge", "Ge", "Ge", "Pd", "Ge", "Ge", "Ge", "Ge", "Ge", "Ge", "Ge", "Ge", "Ge", "Ge", "Ge", "Ge", "Ge", "Ge", "Ge", "Ge", "Ge", "Ge", "Ge", "Ge", "Ge", "Ge", "Ge", "Ge", "Ge", "Ge", "Ge", "Ge", "Ge", "Ge", "Ge", "Ge", "Ge", "Ge", "Ge", "Ge", "Ge", "Ge", "Ge", "Ge", "Ge", "Ge", "Ge", "Ge", "Ge", "Ge", "Ge", "Ge", "Ge", "Ge", "Ge", "Ge", "Ge", "Ge", "Ge", "Ge", "Ge", "Ge", "Ge", "Ge", "Ge", "Ge", "Ge", "Ge", "Ge", "Ge", "Ge", "Ge", "Ge", "Ge", "Ge", "Ge", "Ge", "Ge", "Ge", "Ge", "Ge", "Ge", "Ge", "Ge", "Ge", "Ge", "Ge", "Ge", "Ge", "Ge", "Ge", "Ge", "Ge", "Ge", "Ge", "Ge", "Ge", "Ge", "Pd", "Pd", "Pd", "Pd", "Pd", "Pd", "Pd", "Pd", "Sn", "Sn", "Sn", "Sn", "Sn", "Sn", "Sn", "Sn", "Pd", "Pd", "Pd", "Pd", "Pd", "Pd", "Pd", "Pd", "Sn", "Sn", "Sn", "Sn", "Sn", "Sn", "Sn", "Sn", "Pd", "Pd", "Pd", "Pd", "Pd", "Pd", "Pd", "Pd", "Sn", "Sn", "Sn", "Sn", "Sn", "Sn", "Sn", "Sn", "Pd", "Pd", "Pd", "Pd", "Pd", "Pd", "Pd", "Pd", "Sn", "Sn", "Sn", "Sn", "Sn", "Sn", "Sn", "Sn", "Pd", "Pd", "Pd", "Pd"], "cartesian_positions_angstrom": [[4.024, 4.236, -15.144], [8.036, 10.276, -15.119], [8.036, 4.255, -15.115], [4.024, 10.258, -15.078], [4.021, 6.724, -14.088], [8.035, 0.742, -13.933], [4.022, 0.698, -13.903], [8.033, 6.767, -14.004], [6.027, 3.865, -13.209], [2.02, 3.868, -13.209], [1.981, 9.739, -13.214], [6.065, 9.739, -13.212], [2.068, 7.187, -12.314], [5.973, 7.189, -12.312], [2.02, 1.288, -12.173], [6.025, 1.284, -12.172], [8.036, 11.012, -11.904], [4.024, 5.063, -11.785], [4.023, 10.895, -11.812], [8.036, 5.116, -11.772], [8.034, 2.633, -11.102], [4.022, 2.615, -11.085], [4.019, 8.44, -11.115], [8.034, 8.452, -10.714], [6.064, 5.862, -10.217], [1.977, 5.861, -10.218], [1.89, 10.213, -10.212], [6.156, 10.215, -10.211], [2.006, 1.967, -9.71], [6.036, 1.967, -9.71], [6.057, 7.995, -8.792], [1.988, 7.994, -8.791], [2.009, 4.075, -8.479], [6.036, 4.076, -8.479], [1.989, 11.952, -8.442], [6.05, 11.953, -8.441], [4.021, 8.038, -7.271], [8.033, 8.025, -7.223], [4.022, 4.07, -7.071], [8.035, 4.066, -7.058], [4.018, 11.998, -7.063], [8.032, 12.018, -7.014], [4.014, 2.017, -5.69], [4.015, 6.095, -5.702], [4.015, 9.973, -5.698], [0.001, 2.031, -5.666], [0.001, 6.082, -5.683], [0.001, 9.975, -5.682], [6.02, 10.033, -4.257], [6.02, 2.007, -4.257], [6.02, 6.02, -4.257], [2.007, 10.033, -4.257], [2.007, 2.007, -4.257], [2.007, 6.02, -4.257], [6.02, 12.04, -2.838], [6.02, 4.013, -2.838], [6.02, 8.027, -2.838], [2.007, 12.04, -2.838], [2.007, 4.013, -2.838], [2.007, 8.027, -2.838], [0.0, 8.027, -1.419], [0.0, 0.0, -1.419], [0.0, 4.013, -1.419], [4.013, 8.027, -1.419], [4.013, 0.0, -1.419], [4.013, 4.013, -1.419], [0.0, 10.033, 0.0], [0.0, 2.007, 0.0], [0.0, 6.02, 0.0], [4.013, 10.033, 0.0], [4.013, 2.007, 0.0], [4.013, 6.02, 0.0], [2.007, 6.02, 1.419], [2.007, 10.033, 1.419], [2.007, 2.007, 1.419], [6.02, 6.02, 1.419], [6.02, 10.033, 1.419], [6.02, 2.007, 1.419], [2.007, 8.027, 2.838], [2.007, 12.04, 2.838], [2.007, 4.013, 2.838], [6.02, 8.027, 2.838], [6.02, 12.04, 2.838], [6.02, 4.013, 2.838], [4.013, 4.013, 4.257], [4.013, 8.027, 4.257], [4.013, 0.0, 4.257], [8.027, 4.013, 4.257], [8.027, 8.027, 4.257], [8.027, 0.0, 4.257], [4.015, 6.004, 5.687], [3.998, 10.048, 5.708], [4.015, 2.007, 5.653], [8.028, 6.004, 5.687], [8.011, 10.048, 5.708], [8.028, 2.008, 5.653], [6.022, 2.001, 7.056], [2.009, 2.001, 7.056], [2.008, 5.965, 7.122], [6.022, 5.965, 7.122], [1.987, 10.078, 7.161], [6.0, 10.079, 7.162], [1.977, 7.996, 8.497], [5.99, 7.996, 8.496], [6.065, 3.935, 8.559], [2.052, 3.935, 8.559], [1.98, 0.093, 8.581], [5.994, 0.093, 8.582], [3.978, 7.998, 9.893], [7.991, 7.999, 9.892], [4.068, 3.662, 10.029], [0.054, 3.662, 10.029], [7.995, 0.383, 10.035], [3.982, 0.383, 10.034], [7.977, 10.206, 11.125], [3.962, 10.206, 11.125], [3.918, 5.819, 11.3], [7.933, 5.818, 11.3], [3.97, 2.069, 11.918], [7.986, 2.069, 11.918], [5.928, 4.395, 12.145], [1.915, 4.399, 12.15], [3.962, 8.047, 12.495], [7.97, 8.047, 12.494], [5.967, 10.114, 12.604], [1.954, 10.109, 12.605], [5.976, 0.679, 13.111], [1.963, 0.676, 13.111], [5.96, 6.705, 13.513], [1.947, 6.712, 13.514], [3.938, 3.704, 14.055], [7.951, 3.704, 14.055], [3.96, 9.848, 14.463], [7.972, 9.848, 14.463], [3.963, 1.171, 15.101], [7.976, 1.171, 15.101], [3.95, 7.241, 15.42], [7.963, 7.241, 15.42], [1.939, 4.927, 15.469], [1.952, 11.173, 15.562], [5.952, 4.925, 15.472], [5.966, 11.175, 15.563], [1.944, 8.547, 16.671], [1.95, 2.388, 16.511], [5.958, 8.548, 16.672], [5.964, 2.387, 16.513], [3.949, 5.446, 17.368], [3.956, 11.626, 17.407], [7.964, 5.446, 17.368], [7.97, 11.626, 17.407], [3.952, 8.011, 18.524], [3.953, 2.056, 18.503], [7.967, 8.011, 18.524], [7.966, 2.056, 18.503], [1.946, 4.17, 18.595], [1.95, 10.29, 18.682], [5.959, 4.171, 18.597], [5.963, 10.289, 18.683], [1.945, 6.698, 19.766], [1.946, 0.782, 19.787], [5.959, 6.701, 19.764], [5.96, 0.781, 19.788], [3.951, 3.772, 20.562], [3.955, 9.739, 20.55], [7.968, 3.772, 20.561], [7.967, 9.739, 20.551], [3.952, 7.226, 21.685], [3.956, 1.238, 21.683], [7.969, 7.225, 21.685], [7.966, 1.238, 21.682], [1.948, 5.044, 21.861], [1.948, 11.041, 21.789], [5.961, 5.043, 21.854], [5.962, 11.042, 21.794], [1.946, 8.51, 22.974], [1.946, 2.524, 22.94], [5.96, 8.502, 22.96], [5.96, 2.532, 22.947], [3.966, 5.537, 23.761], [3.946, 11.514, 23.684], [7.956, 5.537, 23.761], [7.976, 11.514, 23.684], [3.962, 8.052, 24.914], [3.95, 2.009, 24.796], [7.96, 8.051, 24.913], [7.972, 2.011, 24.796]]}, "structure_relaxed_in_r2scan": {"lattice_angstrom": [[8.027, 0.0, 0.0], [0.0, 12.04, 0.0], [1.939, 6.011, 40.068]], "species": ["Pd", "Pd", "Pd", "Pd", "Sn", "Sn", "Sn", "Sn", "Sn", "Sn", "Sn", "Sn", "Pd", "Pd", "Pd", "Pd", "Pd", "Pd", "Pd", "Pd", "Ge", "Ge", "Ge", "Pd", "Ge", "Ge", "Ge", "Ge", "Ge", "Ge", "Ge", "Ge", "Ge", "Ge", "Ge", "Ge", "Ge", "Ge", "Ge", "Ge", "Ge", "Ge", "Ge", "Ge", "Ge", "Ge", "Ge", "Ge", "Ge", "Ge", "Ge", "Ge", "Ge", "Ge", "Ge", "Ge", "Ge", "Ge", "Ge", "Ge", "Ge", "Ge", "Ge", "Ge", "Ge", "Ge", "Ge", "Ge", "Ge", "Ge", "Ge", "Ge", "Ge", "Ge", "Ge", "Ge", "Ge", "Ge", "Ge", "Ge", "Ge", "Ge", "Ge", "Ge", "Ge", "Ge", "Ge", "Ge", "Ge", "Ge", "Ge", "Ge", "Ge", "Ge", "Ge", "Ge", "Ge", "Ge", "Ge", "Ge", "Ge", "Ge", "Ge", "Ge", "Ge", "Ge", "Ge", "Ge", "Ge", "Ge", "Ge", "Ge", "Ge", "Ge", "Ge", "Ge", "Ge", "Ge", "Pd", "Pd", "Pd", "Pd", "Pd", "Pd", "Pd", "Pd", "Sn", "Sn", "Sn", "Sn", "Sn", "Sn", "Sn", "Sn", "Pd", "Pd", "Pd", "Pd", "Pd", "Pd", "Pd", "Pd", "Sn", "Sn", "Sn", "Sn", "Sn", "Sn", "Sn", "Sn", "Pd", "Pd", "Pd", "Pd", "Pd", "Pd", "Pd", "Pd", "Sn", "Sn", "Sn", "Sn", "Sn", "Sn", "Sn", "Sn", "Pd", "Pd", "Pd", "Pd", "Pd", "Pd", "Pd", "Pd", "Sn", "Sn", "Sn", "Sn", "Sn", "Sn", "Sn", "Sn", "Pd", "Pd", "Pd", "Pd"], "cartesian_positions_angstrom": [[4.023, 4.24, -15.144], [8.037, 10.296, -15.049], [8.036, 4.241, -15.128], [4.023, 10.273, -15.024], [4.023, 6.726, -14.045], [8.036, 0.77, -13.929], [4.023, 0.708, -13.886], [8.036, 6.745, -14.082], [6.017, 3.872, -13.232], [2.026, 3.873, -13.232], [1.989, 9.712, -13.184], [6.056, 9.712, -13.186], [1.981, 7.168, -12.335], [6.064, 7.168, -12.335], [2.023, 1.292, -12.147], [6.021, 1.292, -12.147], [8.036, 11.026, -11.895], [4.021, 5.052, -11.768], [4.023, 10.848, -11.77], [8.033, 5.091, -11.776], [8.036, 2.583, -11.112], [4.023, 2.583, -11.084], [4.023, 8.283, -11.086], [8.034, 8.483, -10.67], [6.038, 5.865, -10.219], [2.0, 5.866, -10.218], [1.904, 10.26, -10.237], [6.139, 10.26, -10.238], [2.008, 1.965, -9.682], [6.038, 1.965, -9.682], [6.068, 8.011, -8.83], [1.968, 8.011, -8.828], [1.998, 4.092, -8.483], [6.04, 4.092, -8.483], [1.983, 11.951, -8.426], [6.054, 11.951, -8.426], [4.018, 8.051, -7.3], [8.031, 8.039, -7.22], [4.018, 4.062, -7.08], [8.031, 4.058, -7.056], [4.018, 11.988, -7.054], [8.031, 12.011, -7.001], [4.014, 2.01, -5.693], [4.014, 6.096, -5.714], [4.014, 9.967, -5.691], [0.001, 2.023, -5.663], [0.001, 6.082, -5.683], [0.001, 9.975, -5.667], [6.02, 10.033, -4.257], [6.02, 2.007, -4.257], [6.02, 6.02, -4.257], [2.007, 10.033, -4.257], [2.007, 2.007, -4.257], [2.007, 6.02, -4.257], [6.02, 12.04, -2.838], [6.02, 4.013, -2.838], [6.02, 8.027, -2.838], [2.007, 12.04, -2.838], [2.007, 4.013, -2.838], [2.007, 8.027, -2.838], [0.0, 8.027, -1.419], [0.0, 0.0, -1.419], [0.0, 4.013, -1.419], [4.013, 8.027, -1.419], [4.013, 0.0, -1.419], [4.013, 4.013, -1.419], [0.0, 10.033, 0.0], [0.0, 2.007, 0.0], [0.0, 6.02, 0.0], [4.013, 10.033, 0.0], [4.013, 2.007, 0.0], [4.013, 6.02, 0.0], [2.007, 6.02, 1.419], [2.007, 10.033, 1.419], [2.007, 2.007, 1.419], [6.02, 6.02, 1.419], [6.02, 10.033, 1.419], [6.02, 2.007, 1.419], [2.007, 8.027, 2.838], [2.007, 12.04, 2.838], [2.007, 4.013, 2.838], [6.02, 8.027, 2.838], [6.02, 12.04, 2.838], [6.02, 4.013, 2.838], [4.013, 4.013, 4.257], [4.013, 8.027, 4.257], [4.013, 0.0, 4.257], [8.027, 4.013, 4.257], [8.027, 8.027, 4.257], [8.027, 0.0, 4.257], [4.014, 6.008, 5.695], [4.0, 10.048, 5.716], [4.015, 2.005, 5.656], [8.028, 6.008, 5.695], [8.014, 10.047, 5.716], [8.028, 2.005, 5.656], [6.022, 2.003, 7.061], [2.009, 2.004, 7.059], [2.009, 5.979, 7.136], [6.022, 5.98, 7.135], [1.99, 10.09, 7.172], [6.003, 10.09, 7.172], [1.985, 8.015, 8.522], [5.998, 8.014, 8.522], [6.061, 3.947, 8.555], [2.047, 3.945, 8.555], [1.979, 0.098, 8.599], [5.992, 0.097, 8.602], [3.988, 8.021, 9.92], [8.002, 8.02, 9.92], [4.063, 3.692, 10.027], [0.05, 3.692, 10.027], [7.996, 0.403, 10.048], [3.978, 0.404, 10.048], [7.974, 10.236, 11.144], [3.972, 10.236, 11.145], [3.921, 5.808, 11.299], [7.933, 5.809, 11.298], [3.962, 2.096, 11.905], [7.979, 2.095, 11.905], [5.933, 4.337, 12.195], [1.92, 4.335, 12.194], [3.961, 8.027, 12.502], [7.983, 8.027, 12.503], [5.974, 10.099, 12.61], [1.96, 10.103, 12.604], [5.97, 0.68, 13.037], [1.957, 0.683, 13.044], [5.966, 6.669, 13.516], [1.952, 6.664, 13.519], [3.944, 3.693, 14.097], [7.96, 3.692, 14.097], [3.961, 9.865, 14.44], [7.979, 9.865, 14.44], [3.965, 1.128, 15.037], [7.973, 1.128, 15.037], [3.949, 7.234, 15.406], [7.97, 7.234, 15.406], [1.942, 4.914, 15.51], [1.956, 11.154, 15.59], [5.955, 4.916, 15.504], [5.969, 11.151, 15.581], [1.948, 8.564, 16.662], [1.951, 2.348, 16.499], [5.961, 8.561, 16.659], [5.964, 2.355, 16.502], [3.956, 5.424, 17.353], [3.963, 11.631, 17.386], [7.964, 5.424, 17.353], [7.968, 11.632, 17.385], [3.956, 7.998, 18.494], [3.955, 2.054, 18.498], [7.966, 7.998, 18.495], [7.97, 2.054, 18.498], [1.948, 4.162, 18.581], [1.951, 10.307, 18.682], [5.962, 4.161, 18.585], [5.964, 10.302, 18.683], [1.947, 6.683, 19.742], [1.949, 0.807, 19.78], [5.961, 6.689, 19.731], [5.963, 0.807, 19.782], [3.95, 3.796, 20.544], [3.956, 9.742, 20.521], [7.976, 3.796, 20.544], [7.969, 9.741, 20.522], [3.955, 7.219, 21.633], [3.957, 1.26, 21.644], [7.968, 7.219, 21.632], [7.968, 1.26, 21.644], [1.949, 5.055, 21.873], [1.949, 11.042, 21.761], [5.962, 5.051, 21.838], [5.962, 11.043, 21.765], [1.948, 8.486, 22.926], [1.949, 2.531, 22.937], [5.962, 8.484, 22.924], [5.962, 2.54, 22.934], [3.972, 5.537, 23.726], [3.949, 11.522, 23.631], [7.953, 5.537, 23.726], [7.975, 11.522, 23.632], [3.969, 8.045, 24.861], [3.965, 2.02, 24.762], [7.956, 8.045, 24.861], [7.959, 2.02, 24.761]]}}], "notes_on_the_results": {"notes": ["at hole barriers under 0.02 eV the Fermi level is inside r²SCAN's own valence band, whose holes may hold the barrier up", "the search could add or remove atoms at the chemical potentials given, as if from a reservoir, and the interface energy includes what that gained; had the two crystals been their only source, with pure elements left over, the same cells would give 0.94 J/m², or less if those elements reacted in turn"]}, "run_times": ["structure search with the learned potential PET-MAD, 4 runs (154 to 186 atoms): 736 to 846 s each on 16 vCPUs (AMD EPYC).", "r²SCAN relaxation in our DFT code, 3 runs (154 to 158 atoms): 306 to 476 s each on 16 vCPUs (AMD EPYC, Intel Xeon).", "r²SCAN single point in our DFT code (158 atoms): 145 s on 60 vCPUs (AMD EPYC).", "r²SCAN single point in our DFT code, 3 runs (154 to 186 atoms): 107 to 262 s each on 60 vCPUs (AMD EPYC).", "r²SCAN relaxation in our DFT code (186 atoms): 292 s on 60 vCPUs (Intel Xeon)."]}